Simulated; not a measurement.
{"formula": "LaF3", "space_group": "Pmmn", "property": "band gap", "method": {"name": "HSE06, without phonons or spin–orbit coupling, but for the values that name the coupling", "program": "dft"}, "notes": ["Coordinates of k are in the reciprocal axes of the conventional cell."], "caution": "The crystal's structure or ground state is in some doubt; see the notes after the results.", "structure": {"origin_choice": 2, "cell": {"a": 4.149, "b": 5.262, "c": 4.642}, "sites": [["La", "2a", 0.25, 0.25, 0.224], ["F", "2b", 0.25, 0.75, 0.116], ["F", "4e", 0.25, 0.0031, 0.6715]], "relaxed_in": "r²SCAN", "starting_structure": "a calculated one from the Materials Project"}, "values": {"band_gap_eV": 8.8, "gap_type": "direct", "valence_top_at": "Γ", "conduction_bottom_at": "Γ", "least_direct_gap_eV": 8.8, "band_gap_with_spin_orbit_eV": 8.79}, "measured": ["Measured on LaF3 (P-3c1): band gap 11.2 eV (at an unstated temperature).", "Measured on LaF3 (P-3c1): band gap 9.7 eV.", "Measured on LaF3 (P-3c1): band gap 10.0 eV (approximate)."], "ground_state": {"method": "r²SCAN", "program": "dft", "energy_above_hull_meV_per_atom": 95, "band_gap_eV": 6.27, "magnetic_order": "none"}, "notes_on_the_results": {"notes": ["The conduction bands are as low at the zone-boundary point k = (0.5, 0, 0.5), to within 0.01 eV.", "The gap with spin–orbit coupling is HSE06's, less the 0.01 eV that the coupling takes from the gap in r²SCAN on this structure.", "The remaining notes are on the crystal's structure and ground state.", "The crystal lies 95 meV per atom above another structure of this formula, a measured one (COD 9017319) in space group P-3c1."], "on_the_method": {"known_error": "In our tests on 19 halides to which it gave over 6 eV, HSE06 was 2 eV narrower than the measured gap on average."}}, "run_times": {"this_property": ["HSE06 single point with band energies, 2 runs (8 atoms, 54 k-points): 7 s (bands at 1 k-point) and 9 s (bands at 6 k-points) on 16 vCPUs (AMD EPYC).", "r²SCAN+SOC single point with band energies (8 atoms, 96 k-points, with a search for the band edges over many further k-points): 7 s on 16 vCPUs (AMD EPYC).", "Together these used 6.1 vCPU-minutes.", "Of these, the runs added for a study of the band edges with spin–orbit coupling (methods run: r²SCAN+SOC) used 1.9 vCPU-minutes.", "A calculation may also rest on runs that weren't added for it."]}}